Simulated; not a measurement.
{"material": "AlN with La on 8.33% of the cation sites, with the dopants in quasi-random arrangement 2, stress-free", "series": ["AlN with 4 La on cation sites, in a cell of 48 formula units, stress-free: the dopants' arrangement changes", "AlN with 4 X on cation sites, in a cell of 48 formula units, with the dopants in quasi-random arrangement 2, stress-free: the element X changes", "AlN with n La on cation sites, in a cell of 48 formula units, with the dopants in quasi-random arrangement 2, stress-free: the number n changes"], "method": "Plane-wave PAW DFT in our DFT code, with static nuclei, in a neutral periodic cell of 48 formula units, Al44La4N48. Structures were searched with the learned potential PET-MAD, which also proposed the steps, and relaxed on r²SCAN+rVV10's forces at the k-point (¼, ¼, ¼). Values in r²SCAN, PBEsol and LDA are each relaxed again in that functional, on its own lattice, and HSE06's are single points on the r²SCAN+rVV10 structures. Energies, gaps and charges are taken on four k-points that include Γ, after a search for lower electronic states, which also tries spin in the main method, and in the others if the gap is narrow. A gap is between the last filled and the first empty level there, a defect's included. The smooth cutoff is centred at 570 eV, or 510 eV in HSE06. The cell's size and c/a are free, and it keeps its hexagonal shape. The cations are in one fixed quasi-random arrangement. Coordinations are Hoppe's effective ones, with their weighted bond lengths. The dopants' and vacancies' sites aren't searched again in the reversed state, so it can differ in energy. Uniform reversal is a climbing elastic band on which the columns of atoms along c are held in step. The atoms are otherwise free. A barrier is its top over the starting state. That top wasn't tested for a second unstable direction, so a lower way may lie beside it. The polarisation is half the charge that a reversal moves along c, by Berry phases. Those phases, and the images' and the reversed state's energies, are at (¼, ¼, ¼). The steepest slope is the field along c at which the band's own path would run downhill throughout. Nothing is relaxed in a field, so it only estimates the intrinsic coercive field. Real films switch by nuclei and moving walls, at lower fields. The free path holds no atoms, and its barrier depends on the cell's size. It was searched with PET-MAD, on which its way between the saddles rests. The other methods have only the saddle that is highest in the main one.", "known_errors": ["The checks against measurements give mean differences, for r²SCAN+rVV10 unless another method is named. Our marks were set beforehand. A value's is in brackets, and changes between compositions or stresses have to be within 50% of their size, with 80% going the right way.", "The polarisation, against the remanent one of AlScN, AlBN, AlYN, AlGdN, GaScN and ZnMgO films: 7% off on 15 values (mark 10%); the changes are 37% off; 6 of 6 go the right way. This met our marks.", "The steepest slope of a uniform reversal's energy against its polarisation, in stress-free cells, against alloy films' coercive fields: 4.0 times as large on 9 values (mark 50%). This missed our marks. In clamped AlScN it's 6 times. Films switch by nuclei and moving walls.", "That slope's relative changes, against those of coercive fields: the changes are 39% off; 12 of 14 go the right way. This met our marks.", "Barriers have no measured values. Other dopants weren't checked, nor the effects of vacancies.", "VASP's r²SCAN+rVV10 differs by 1% on 6 barriers (of 228 meV per formula unit on average).", "In undoped crystals, on 24 barriers (of 409 meV per formula unit on average), the differences from the RPA are 3% for r²SCAN+rVV10, 4% for r²SCAN, 8% for PBEsol, 4% for LDA and 2% for HSE06.", "The free path is searched twice, the second time harder, and the lower sound one is kept. ", "Our DFT code warns that the Berry phases' mesh is coarse, but 2×2×4 k-points changed 7 polarisations by 0.2% at most.", "Another quasi-random arrangement of the dopants changed 12 uniform barriers by 4% on average, and 19 meV per formula unit at most."], "starting_state": {"r²SCAN+rVV10": {"a_A": 3.176, "c_A": 5.081, "c_over_a": 1.6, "mean_u": 0.3823, "least_and_most_buckling_of_a_column_A": [0.37, 0.7], "volume_per_cation_site_A3": 22.19, "by_element": {"Al": {"coordination": 4.0, "bond_A": 1.905, "bader_charge_e": 2.49}, "La": {"coordination": 4.0, "bond_A": 2.298, "bader_charge_e": 1.79}, "N": {"coordination": 3.7, "bond_A": 1.909, "bader_charge_e": -2.43}}}, "gap_eV": {"r²SCAN+rVV10": 3.34, "HSE06": 4.18}}, "uniform_reversal": {"by the layered hexagonal structure": {"motion": "Each buckled layer flattens, and buckles the other way.", "barrier_meV_per_formula_unit": {"r²SCAN+rVV10": 278.8, "r²SCAN": 286.9, "PBEsol": 231.3, "LDA": 233.7, "HSE06": 272.7}, "polarisation_uC_per_cm2": {"r²SCAN+rVV10": 127.7, "r²SCAN": 127.4, "PBEsol": 126.6, "LDA": 128.6}, "steepest_slope_as_a_field_there_and_back_MV_per_cm": {"r²SCAN+rVV10": [31.6, 32.9], "r²SCAN": [32.6, 33.8], "PBEsol": [27.2, 28.4], "LDA": [27.8, 29.1]}, "reversed_state's_energy_meV_per_formula_unit": {"r²SCAN+rVV10": -3.4, "r²SCAN": -3.4, "PBEsol": -3.1, "LDA": -3.1}, "r²SCAN+rVV10": {"anions'_mean_travel_against_the_cations_A": 1.195, "effective_charge_of_an_anion_over_that_travel_e": -2.96, "images": {"charge_switched_uC_per_cm2": [0.0, 7.3, 17.9, 33.3, 56.1, 87.7, 129.7, 170.4, 201.6, 223.5, 238.2, 248.6, 255.4], "energy_meV_per_formula_unit": [0.0, 16.7, 61.4, 126.4, 200.4, 258.6, 278.9, 258.3, 198.4, 124.1, 59.4, 13.5, -3.4], "largest_force_left_eV_per_A": 0.06}}, "top": {"r²SCAN+rVV10": {"a_A": 3.366, "c_A": 4.327, "c_over_a": 1.286, "mean_u": 0.5016, "least_and_most_buckling_of_a_column_A": [-0.02, 0.0], "volume_per_cation_site_A3": 21.22, "by_element": {"Al": {"coordination": 4.3, "bond_A": 1.95, "bader_charge_e": 2.51}, "La": {"coordination": 4.8, "bond_A": 2.31, "bader_charge_e": 1.76}, "N": {"coordination": 4.1, "bond_A": 1.954, "bader_charge_e": -2.45}}}, "gap_eV": {"r²SCAN+rVV10": 2.71, "HSE06": 3.45}}}}, "lowest_free_path_found": {"search": "PET-MAD relaxed 10 paths, towards 1 reversed state. The one that was kept, by its r²SCAN+rVV10 top, began as the route by the layered hexagonal structure, taken by single columns. It has 20 high summits in PET-MAD, of which r²SCAN+rVV10 refined 1.", "barrier_meV_per_formula_unit": {"r²SCAN+rVV10": 64.3, "r²SCAN": 59.8, "PBEsol": 64.5, "LDA": 67.6, "HSE06": 60.0}, "r²SCAN+rVV10": {"barrier_eV_per_cell": 3.09, "barrier_over_the_lowest_uniform_one": 0.23, "columns_at_the_top": {"under a fifth of the way": 7, "on their way": 1, "over four fifths of the way": 16}}, "top": {"r²SCAN+rVV10": {"a_A": 3.185, "c_A": 5.165, "c_over_a": 1.622, "mean_u": 0.546, "least_and_most_buckling_of_a_column_A": [-0.72, 0.71], "volume_per_cation_site_A3": 22.69, "by_element": {"Al": {"coordination": 3.9, "bond_A": 1.899, "bader_charge_e": 2.49}, "La": {"coordination": 4.1, "bond_A": 2.328, "bader_charge_e": 1.82}, "N": {"coordination": 3.7, "bond_A": 1.902, "bader_charge_e": -2.44}}}, "gap_eV": {"r²SCAN+rVV10": 3.11, "HSE06": 3.92}}}, "changes": {"from": "AlN with La on 8.33% of the cation sites, stress-free", "the barrier to uniform reversal by the layered hexagonal structure, in meV per formula unit": {"r²SCAN+rVV10": 4.2, "r²SCAN": 4.3, "PBEsol": 3.7, "LDA": 3.7, "HSE06": 4.0, "methods_agree_on_the_sign": "yes"}, "the barrier on the lowest free path found, in meV per formula unit": {"r²SCAN+rVV10": 8.4, "r²SCAN": 8.7, "PBEsol": 6.4, "LDA": 6.8, "HSE06": 7.8, "methods_agree_on_the_sign": "yes"}, "the polarisation that reverses by the layered hexagonal structure, in μC/cm²": {"r²SCAN+rVV10": 0.4, "r²SCAN": 0.4, "PBEsol": 0.5, "LDA": 0.4, "methods_agree_on_the_sign": "yes"}}, "r²SCAN+rVV10_structure_at_the_top_by_the_layered_hexagonal_structure": {"cell_A": [[10.097, 0.0, 0.0], [0.0, 11.659, 0.0], [0.0, 0.0, 8.653]], "fractional_positions": {"Al": "0.9946 0.0004 0.9714; 0.1590 0.2455 0.9722; 0.0022 0.1642 0.2222; 0.1519 0.4148 0.2355; 0.9961 0.0011 0.4698; 0.1634 0.2461 0.4687; 0.0056 0.1661 0.7186; 0.1563 0.4104 0.7063; 0.9972 0.5026 0.9708; 0.1535 0.7613 0.9698; 0.0016 0.6676 0.2241; 0.1598 0.9207 0.2224; 0.9991 0.5040 0.4706; 0.1574 0.7588 0.4727; 0.0032 0.6678 0.7173; 0.1611 0.9212 0.7189; 0.3260 0.0070 0.9705; 0.5011 0.2360 0.9722; 0.3259 0.1609 0.2232; 0.3247 0.0014 0.4696; 0.4935 0.2414 0.4660; 0.3236 0.1653 0.7158; 0.5058 0.4114 0.7096; 0.3167 0.6775 0.2420; 0.4936 0.9244 0.2368; 0.3182 0.5051 0.4764; 0.4993 0.7503 0.4700; 0.3231 0.6741 0.7000; 0.4947 0.9181 0.7026; 0.6707 0.9971 0.9868; 0.8447 0.2538 0.9861; 0.6712 0.1598 0.2224; 0.8430 0.4208 0.2243; 0.6711 0.9918 0.4563; 0.8431 0.2534 0.4555; 0.8473 0.4200 0.7146; 0.6884 0.4932 0.9535; 0.8420 0.7456 0.9700; 0.6804 0.6679 0.2362; 0.8379 0.9124 0.2224; 0.6780 0.4998 0.4822; 0.8397 0.7508 0.4709; 0.6769 0.6657 0.7035; 0.8352 0.9083 0.7191", "La": "0.5015 0.4211 0.2169; 0.3304 0.4960 0.9705; 0.5088 0.7569 0.9704; 0.6770 0.1628 0.7205", "N": "0.9966 0.0005 0.2211; 0.1654 0.2503 0.2254; 0.0005 0.1635 0.4649; 0.1558 0.4104 0.4763; 0.9928 0.0023 0.7218; 0.1649 0.2460 0.7170; 0.9996 0.1619 0.9778; 0.1386 0.4021 0.9700; 0.9999 0.5043 0.2253; 0.1569 0.7604 0.2279; 0.0012 0.6673 0.4698; 0.1599 0.9221 0.4752; 0.0039 0.5068 0.7175; 0.1598 0.7575 0.7155; 0.0029 0.6672 0.9732; 0.1606 0.9239 0.9676; 0.3233 0.9978 0.2254; 0.4967 0.2230 0.2236; 0.3263 0.1642 0.4668; 0.5050 0.4138 0.4881; 0.3290 0.0004 0.7166; 0.4746 0.2509 0.7137; 0.3255 0.1701 0.9738; 0.5403 0.3956 0.9399; 0.2962 0.5169 0.2510; 0.5004 0.7481 0.2474; 0.3228 0.6769 0.4733; 0.4952 0.9230 0.4652; 0.3256 0.5038 0.6965; 0.4973 0.7486 0.6950; 0.3054 0.6836 0.9722; 0.4961 0.9514 0.9760; 0.6705 0.9900 0.2268; 0.8406 0.2546 0.2231; 0.6735 0.1634 0.4478; 0.8404 0.4166 0.4694; 0.6670 0.9673 0.7189; 0.8662 0.2648 0.7194; 0.6790 0.1623 0.9972; 0.8438 0.4144 0.9717; 0.6946 0.5114 0.2278; 0.8390 0.7511 0.2257; 0.6736 0.6681 0.4748; 0.8372 0.9142 0.4685; 0.6792 0.5000 0.7077; 0.8410 0.7475 0.7166; 0.6974 0.6501 0.9666; 0.8335 0.9110 0.9750"}}, "run_times": ["one route's r²SCAN+rVV10 relaxations and elastic bands in our DFT code, with starts and steps from PET-MAD (96 atoms): 600 s on 8 vCPUs (Intel Xeon).", "a search for paths with PET-MAD, and its r²SCAN+rVV10 saddles in our DFT code, 2 runs (96 atoms): 2,195 to 4,209 s each on 16 vCPUs (AMD EPYC, Intel Xeon).", "r²SCAN+rVV10 single points in our DFT code, with a search for lower electronic states and Bader charges (96 atoms): 853 s on 8 vCPUs (Intel Xeon).", "the phases, bands and saddle relaxed again in r²SCAN, in our DFT code, with steps from PET-MAD (96 atoms): 1,187 s on 8 vCPUs (Intel Xeon).", "r²SCAN single points in our DFT code, with a search for lower electronic states (96 atoms): 243 s on 8 vCPUs (Intel Xeon).", "the phases, bands and saddle relaxed again in PBEsol, in our DFT code, with steps from PET-MAD (96 atoms): 666 s on 8 vCPUs (Intel Xeon).", "PBEsol single points in our DFT code, with a search for lower electronic states (96 atoms): 163 s on 8 vCPUs (Intel Xeon).", "the phases, bands and saddle relaxed again in LDA, in our DFT code, with steps from PET-MAD (96 atoms): 234 s on 8 vCPUs (AMD EPYC).", "LDA single points in our DFT code, with a search for lower electronic states (96 atoms): 128 s on 8 vCPUs (Intel Xeon).", "HSE06 single points in our DFT code, with a search for lower electronic states (96 atoms): 1,837 s on 16 vCPUs (Intel Xeon).", "r²SCAN+rVV10 single points in our DFT code, with a search for lower electronic states and Berry phases (96 atoms): 230 s on 8 vCPUs (Intel Xeon).", "r²SCAN single points in our DFT code, with a search for lower electronic states and Berry phases (96 atoms): 209 s on 8 vCPUs (AMD EPYC).", "PBEsol single points in our DFT code, with a search for lower electronic states and Berry phases (96 atoms): 123 s on 8 vCPUs (Intel Xeon).", "LDA single points in our DFT code, with a search for lower electronic states and Berry phases (96 atoms): 319 s on 8 vCPUs (Intel Xeon)."]}